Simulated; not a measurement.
{"material": "Tl(0001) on Sr-ended SrSnO₃(010) (orthorhombic perovskite structure)", "family": "metal films on oxides and halides", "design": {"metal": "Tl(0001)", "substrate": "SrSnO3(010):Sr"}, "interface": "Tl(0001) on Sr-ended SrSnO₃(010) (orthorhombic perovskite structure)", "metal_structure": "hcp", "model": "A clean film on a clean face, at 0 K. It is strained to a common cell with at least six of its atoms to a layer, and never to a smaller one or a multiple of that, even where the two lattices match, so it usually meets the face at many different sites. The work of adhesion is the work to part them, or twice the metal's surface energy if that is less. The contact angle follows from it by the Young–Dupré equation.", "method": "r²SCAN+rVV10 with PAW at 450 eV, in the DFT code. The learned potential PET-MAD searched for the face's reconstruction and the film's placing, and DFT relaxed the lowest that it found, with the ceramic's lower half held and the film's outer layers rigid. There is no dipole correction. Each material's crystal and surface energy, and an insulator's band edges, were calculated once beforehand, and aren't among this design's timed runs.", "check_against_measurements": {"summary": "The work of adhesion was compared with published wetting, mostly read at second hand (Harding 1970, Ogino 1973, Li 1992, Gladkikh 2015, and others). Nearly all is of liquid drops, whose works were divided by 0.78, the median ratio of the liquids' measured tensions to the calculated surface energies. On 46 pairs, changes were 0.73 J/m² off, against 0.84 for predicting none, but changes of substrate alone were no better than predicting none, and Fe, Co and Ni on silica came out about 1 J/m² too low. So the least change is supported only for a change of metal. A single contact angle, fitted to all pairs, does better, at 0.60. Pairs that reacted in the laboratory were left out, though some are allowed here, such as Ti on MgO. The angle was not scored, and the height and the barrier are unchecked. Three pairs that were found later, on Y₂O₃ and BaTiO₃, were missed by 0.4 to 0.6 J/m², and leave those figures nearly as they are. Only 16 of the listed crystals were compared, so the rest are unchecked, as are films of Sb, Bi and compounds.", "properties": {"work of adhesion": {"bar": "missed, with an error in a change of 0.73 J/m² where at most 0.45 was allowed, and 73% of signs right where 80% were needed", "least_change_taken_as_resolved": "0.8 J/m²"}}, "failed": {"a work of adhesion's change between two substrates": "an error in a change of 0.68 J/m², against a bar of 0.45 and 0.60 for predicting no change"}}, "known_limit": "The work to part is the strained film's, while the metal's surface energy is the unstrained one. The contact angle, the cap on the work of adhesion and any interface energy therefore mix the two, and may be biased where the strain changes the film's area by over 5%, as it does in this cell. The size of that bias wasn't calculated.", "warnings": ["This face's ending names its highest atoms, or an ionic crystal's highest cation, which needn't make up its whole outer plane.", "A barrier below about 1 eV may be no barrier at all, since r²SCAN's Fermi level stops near its own conduction edge, which lies up to 0.8 eV below HSE06's."], "work_of_adhesion_J_per_m2": 0.62, "work_to_part_J_per_m2": 0.62, "work_to_part_before_sides_relax_J_per_m2": 0.75, "work_to_part_by_PET_MAD_J_per_m2": 0.46, "given_back_as_sides_relax_J_per_m2": {"film": 0.1, "ceramic": 0.02}, "contact_angle_degrees": 71, "metal_surface_energy_J_per_m2": 0.47, "ceramic_surface_energy_mean_of_both_faces_J_per_m2": 1.5, "first_layer_above_highest_ceramic_atom_angstrom": 2.93, "first_layer_to_nearest_ceramic_atom": {"Tl–Sr": {"least_angstrom": 3.45, "mean_angstrom": 3.65, "film_atoms": 10, "film_atoms_near_the_least": 8, "near_means_within_angstrom": 0.35}, "Tl–O": {"least_angstrom": 2.55, "mean_angstrom": 3.29, "film_atoms": 10, "film_atoms_near_the_least": 6, "near_means_within_angstrom": 0.35}, "Tl–Sn": {"least_angstrom": 4.51, "mean_angstrom": 5.19, "film_atoms": 10, "film_atoms_near_the_least": 6, "near_means_within_angstrom": 0.35}}, "in_the_top_angstrom_of_a_cell_of_the_bare_face": "2 O and 2 Sr", "area_angstrom2": 97.8, "film_principal_strains": [-0.0192, -0.0546], "angle_as_laid_between_film_shortest_in_plane_bond_and_face_shortest_repeat_degrees": 0.0, "k_mesh": [5, 2, 1], "electron_barrier_with_HSE06_edges_eV": 0.49, "ceramic_HSE06_gap_on_its_mesh_eV": 3.64, "barrier_range_over_the_middle_atoms_eV": 0.41, "barrier_definition": "The bulk's HSE06 conduction edge, lined up on the electrostatic potential at the slab's middle atoms, less the slab's r²SCAN+rVV10 Fermi level. The range is the span of those atoms' line-ups. That span is between single sites of a thin, relaxed slab, and isn't the mean's error. In 173 test designs the innermost atoms alone moved the mean by at most about 0.25 eV.", "bulk_HSE06_and_r2SCAN_edges_seconds_on_16_CPUs": 79, "crystals": ["SrSnO₃ is indexed in Pnma, with a = 5.713 Å, b = 8.066 Å, c = 5.703 Å, as DFT relaxed it. It started from the Crystallography Open Database's entry 9014162, which PET-MAD relaxed first."], "structure_relaxed_by_PET_MAD": {"cell_angstrom": [[0.0, 5.713, 0.0], [-17.11, 0.0, 0.0], [0.0, 0.0, 37.167]], "elements": ["Sr", "Sr", "Sr", "Sr", "Sr", "Sr", "O", "O", "O", "O", "O", "O", "O", "O", "O", "O", "O", "O", "Sn", "Sn", "Sn", "Sn", "Sn", "Sn", "O", "O", "O", "O", "O", "O", "Sr", "Sr", "Sr", "Sr", "Sr", "Sr", "O", "O", "O", "O", "O", "O", "O", "O", "O", "O", "O", "O", "Sn", "Sn", "Sn", "Sn", "Sn", "Sn", "O", "O", "O", "O", "O", "O", "Sr", "Sr", "Sr", "Sr", "Sr", "Sr", "O", "O", "O", "O", "O", "O", "O", "O", "O", "O", "O", "O", "Sn", "Sn", "Sn", "Sn", "Sn", "Sn", "O", "O", "O", "O", "O", "O", "Sr", "Sr", "Sr", "Sr", "Sr", "Sr", "O", "O", "O", "O", "O", "O", "O", "O", "O", "O", "O", "O", "Sn", "Sn", "Sn", "Sn", "Sn", "Sn", "O", "O", "O", "O", "O", "O", "Tl", "Tl", "Tl", "Tl", "Tl", "Tl", "Tl", "Tl", "Tl", "Tl", "Tl", "Tl", "Tl", "Tl", "Tl", "Tl", "Tl", "Tl", "Tl", "Tl", "Tl", "Tl", "Tl", "Tl", "Tl", "Tl", "Tl", "Tl", "Tl", "Tl", "Tl", "Tl", "Tl", "Tl", "Tl", "Tl", "Tl", "Tl", "Tl", "Tl"], "positions_angstrom": [[-8.468, 5.553, 19.67], [-2.83, 5.539, 19.767], [-14.172, 5.58, 19.751], [-11.488, 2.721, 19.753], [-5.719, 2.683, 19.765], [-0.084, 2.698, 19.67], [-8.222, 2.954, 19.925], [-2.583, 2.931, 19.939], [-13.98, 2.936, 19.948], [-5.97, 0.072, 19.939], [-0.328, 0.099, 19.925], [-11.68, 0.081, 19.948], [-9.767, 1.233, 18.141], [-4.049, 1.203, 18.139], [-15.475, 1.223, 18.151], [-10.186, 4.079, 18.153], [-4.502, 4.06, 18.137], [-15.893, 4.091, 18.141], [-8.554, 2.856, 17.873], [-2.866, 2.851, 17.872], [-14.272, 2.86, 17.884], [-11.389, 5.716, 17.884], [-5.686, 5.707, 17.871], [-17.108, 5.712, 17.872], [-7.358, 4.522, 17.619], [-1.659, 4.512, 17.659], [-13.055, 4.517, 17.673], [-6.892, 1.656, 17.66], [-1.194, 1.666, 17.622], [-12.607, 1.66, 17.676], [-8.537, 0.154, 15.784], [-2.827, 0.152, 15.8], [-14.236, 0.151, 15.81], [-5.726, 3.008, 15.8], [-0.018, 3.01, 15.784], [-11.428, 3.007, 15.811], [-8.912, 2.776, 15.854], [-3.213, 2.781, 15.852], [-14.607, 2.782, 15.862], [-11.056, 5.641, 15.862], [-5.339, 5.64, 15.851], [-16.752, 5.635, 15.854], [-6.949, 1.6, 14.115], [-1.244, 1.601, 14.112], [-12.647, 1.605, 14.119], [-7.311, 4.458, 14.112], [-1.606, 4.457, 14.115], [-13.017, 4.462, 14.119], [-11.414, -0.004, 13.803], [-5.706, -0.004, 13.8], [-0.004, -0.004, 13.801], [-8.55, 2.852, 13.801], [-2.848, 2.852, 13.8], [-14.25, 2.852, 13.803], [-10.177, 4.086, 13.57], [-4.472, 4.086, 13.561], [-15.878, 4.085, 13.565], [-9.786, 1.228, 13.564], [-4.083, 1.23, 13.56], [-15.487, 1.23, 13.569], [-8.586, 5.56, 11.784], [-2.883, 5.56, 11.784], [-14.289, 5.56, 11.784], [-11.375, 2.703, 11.784], [-5.672, 2.703, 11.784], [-17.078, 2.703, 11.784], [-8.171, 2.931, 11.784], [-2.467, 2.931, 11.784], [-13.874, 2.931, 11.784], [-6.088, 0.074, 11.784], [-0.384, 0.074, 11.784], [-11.791, 0.074, 11.784], [-9.791, 1.237, 10.038], [-4.088, 1.237, 10.038], [-15.494, 1.237, 10.038], [-10.172, 4.093, 10.038], [-4.469, 4.093, 10.038], [-15.875, 4.093, 10.038], [-8.551, 2.852, 9.778], [-2.848, 2.852, 9.778], [-14.254, 2.852, 9.778], [-11.411, 5.71, 9.778], [-5.708, 5.71, 9.778], [-0.005, 5.71, 9.778], [-7.317, 4.468, 9.465], [-1.613, 4.468, 9.465], [-13.02, 4.468, 9.465], [-6.943, 1.611, 9.466], [-1.24, 1.611, 9.466], [-12.646, 1.611, 9.466], [-8.513, 0.133, 7.699], [-2.81, 0.133, 7.699], [-14.216, 0.133, 7.699], [-5.745, 2.99, 7.7], [-0.042, 2.99, 7.7], [-11.449, 2.99, 7.7], [-8.916, 2.801, 7.757], [-3.213, 2.801, 7.757], [-14.619, 2.801, 7.757], [-11.046, 5.659, 7.757], [-5.343, 5.659, 7.757], [-16.749, 5.659, 7.757], [-7.003, 1.556, 5.961], [-1.3, 1.556, 5.961], [-12.706, 1.556, 5.961], [-7.255, 4.413, 5.962], [-1.552, 4.413, 5.962], [-12.959, 4.413, 5.962], [-11.356, 0.02, 5.772], [-5.652, 0.02, 5.772], [-17.059, 0.02, 5.772], [-8.606, 2.876, 5.772], [-2.902, 2.876, 5.772], [-14.309, 2.876, 5.772], [-10.206, 4.08, 5.502], [-4.503, 4.08, 5.502], [-15.909, 4.08, 5.502], [-9.755, 1.223, 5.5], [-4.052, 1.223, 5.5], [-15.458, 1.223, 5.5], [-8.534, 8.382, 22.375], [-6.411, 5.647, 22.452], [-11.795, 8.532, 23.493], [-10.79, 5.665, 22.309], [-14.849, 8.524, 22.302], [-13.838, 5.677, 23.486], [-19.23, 8.509, 22.462], [-17.11, 5.524, 22.374], [-22.353, 8.514, 23.465], [-20.389, 5.662, 23.468], [-8.534, 4.921, 25.223], [-6.892, 7.78, 26.094], [-11.853, 4.997, 26.087], [-10.139, 7.775, 26.115], [-15.458, 4.914, 26.113], [-13.744, 7.848, 26.087], [-18.702, 4.93, 26.091], [-17.07, 7.779, 25.206], [-22.293, 4.987, 26.097], [-20.402, 7.85, 26.102], [-8.456, 8.704, 28.908], [-6.745, 5.848, 28.908], [-11.878, 8.704, 28.908], [-10.167, 5.848, 28.908], [-15.3, 8.704, 28.908], [-13.589, 5.848, 28.908], [-18.722, 8.704, 28.908], [-17.011, 5.848, 28.908], [-22.144, 8.704, 28.908], [-20.432, 5.848, 28.908], [-8.456, 4.896, 31.666], [-6.745, 7.752, 31.666], [-11.878, 4.896, 31.666], [-10.167, 7.752, 31.666], [-15.3, 4.896, 31.666], [-13.589, 7.752, 31.666], [-18.722, 4.896, 31.666], [-17.011, 7.752, 31.666], [-22.144, 4.896, 31.666], [-20.432, 7.752, 31.666]]}, "structure_relaxed_by_DFT": {"cell_angstrom": [[0.0, 5.713, 0.0], [-17.11, 0.0, 0.0], [0.0, 0.0, 37.167]], "elements": ["Sr", "Sr", "Sr", "Sr", "Sr", "Sr", "O", "O", "O", "O", "O", "O", "O", "O", "O", "O", "O", "O", "Sn", "Sn", "Sn", "Sn", "Sn", "Sn", "O", "O", "O", "O", "O", "O", "Sr", "Sr", "Sr", "Sr", "Sr", "Sr", "O", "O", "O", "O", "O", "O", "O", "O", "O", "O", "O", "O", "Sn", "Sn", "Sn", "Sn", "Sn", "Sn", "O", "O", "O", "O", "O", "O", "Sr", "Sr", "Sr", "Sr", "Sr", "Sr", "O", "O", "O", "O", "O", "O", "O", "O", "O", "O", "O", "O", "Sn", "Sn", "Sn", "Sn", "Sn", "Sn", "O", "O", "O", "O", "O", "O", "Sr", "Sr", "Sr", "Sr", "Sr", "Sr", "O", "O", "O", "O", "O", "O", "O", "O", "O", "O", "O", "O", "Sn", "Sn", "Sn", "Sn", "Sn", "Sn", "O", "O", "O", "O", "O", "O", "Tl", "Tl", "Tl", "Tl", "Tl", "Tl", "Tl", "Tl", "Tl", "Tl", "Tl", "Tl", "Tl", "Tl", "Tl", "Tl", "Tl", "Tl", "Tl", "Tl", "Tl", "Tl", "Tl", "Tl", "Tl", "Tl", "Tl", "Tl", "Tl", "Tl", "Tl", "Tl", "Tl", "Tl", "Tl", "Tl", "Tl", "Tl", "Tl", "Tl"], "positions_angstrom": [[-8.466, 5.546, 19.691], [-2.84, 5.527, 19.781], [-14.179, 5.556, 19.776], [-11.482, 2.701, 19.777], [-5.71, 2.67, 19.779], [-0.084, 2.688, 19.693], [-8.214, 2.942, 19.883], [-2.592, 2.925, 19.887], [-13.965, 2.943, 19.899], [-5.958, 0.067, 19.888], [-0.338, 0.084, 19.883], [-11.699, 0.086, 19.9], [-9.747, 1.202, 18.097], [-4.029, 1.172, 18.086], [-15.458, 1.194, 18.12], [-10.203, 4.053, 18.12], [-4.524, 4.028, 18.085], [-15.918, 4.056, 18.094], [-8.552, 2.849, 17.862], [-2.863, 2.843, 17.853], [-14.268, 2.852, 17.872], [-11.395, 5.709, 17.873], [-5.689, 5.699, 17.853], [-17.11, 5.706, 17.861], [-7.361, 4.514, 17.582], [-1.661, 4.506, 17.61], [-13.06, 4.511, 17.621], [-6.895, 1.646, 17.612], [-1.19, 1.66, 17.583], [-12.604, 1.655, 17.621], [-8.535, 0.156, 15.795], [-2.825, 0.153, 15.805], [-14.233, 0.154, 15.819], [-5.728, 3.009, 15.806], [-0.018, 3.014, 15.795], [-11.43, 3.011, 15.819], [-8.916, 2.78, 15.833], [-3.216, 2.779, 15.826], [-14.614, 2.778, 15.838], [-11.049, 5.636, 15.839], [-5.337, 5.637, 15.825], [-16.747, 5.638, 15.832], [-6.943, 1.611, 14.091], [-1.237, 1.612, 14.088], [-12.64, 1.616, 14.095], [-7.317, 4.468, 14.088], [-1.611, 4.467, 14.09], [-13.023, 4.472, 14.096], [-11.412, -0.001, 13.805], [-5.706, -0.002, 13.8], [-0.002, -0.001, 13.802], [-8.552, 2.856, 13.802], [-2.849, 2.855, 13.8], [-14.252, 2.855, 13.805], [-10.173, 4.094, 13.539], [-4.468, 4.094, 13.532], [-15.874, 4.092, 13.538], [-9.79, 1.235, 13.538], [-4.087, 1.237, 13.531], [-15.491, 1.238, 13.538], [-8.586, 5.56, 11.784], [-2.883, 5.56, 11.784], [-14.289, 5.56, 11.784], [-11.375, 2.703, 11.784], [-5.672, 2.703, 11.784], [-17.078, 2.703, 11.784], [-8.171, 2.931, 11.784], [-2.467, 2.931, 11.784], [-13.874, 2.931, 11.784], [-6.088, 0.074, 11.784], [-0.384, 0.074, 11.784], [-11.791, 0.074, 11.784], [-9.791, 1.237, 10.038], [-4.088, 1.237, 10.038], [-15.494, 1.237, 10.038], [-10.172, 4.093, 10.038], [-4.469, 4.093, 10.038], [-15.875, 4.093, 10.038], [-8.551, 2.852, 9.778], [-2.848, 2.852, 9.778], [-14.254, 2.852, 9.778], [-11.411, 5.71, 9.778], [-5.708, 5.71, 9.778], [-0.005, 5.71, 9.778], [-7.317, 4.468, 9.465], [-1.613, 4.468, 9.465], [-13.02, 4.468, 9.465], [-6.943, 1.611, 9.466], [-1.24, 1.611, 9.466], [-12.646, 1.611, 9.466], [-8.513, 0.133, 7.699], [-2.81, 0.133, 7.699], [-14.216, 0.133, 7.699], [-5.745, 2.99, 7.7], [-0.042, 2.99, 7.7], [-11.449, 2.99, 7.7], [-8.916, 2.801, 7.757], [-3.213, 2.801, 7.757], [-14.619, 2.801, 7.757], [-11.046, 5.659, 7.757], [-5.343, 5.659, 7.757], [-16.749, 5.659, 7.757], [-7.003, 1.556, 5.961], [-1.3, 1.556, 5.961], [-12.706, 1.556, 5.961], [-7.255, 4.413, 5.962], [-1.552, 4.413, 5.962], [-12.959, 4.413, 5.962], [-11.356, 0.02, 5.772], [-5.652, 0.02, 5.772], [-17.059, 0.02, 5.772], [-8.606, 2.876, 5.772], [-2.902, 2.876, 5.772], [-14.309, 2.876, 5.772], [-10.206, 4.08, 5.502], [-4.503, 4.08, 5.502], [-15.909, 4.08, 5.502], [-9.755, 1.223, 5.5], [-4.052, 1.223, 5.5], [-15.458, 1.223, 5.5], [-8.539, 8.39, 22.395], [-6.418, 5.646, 22.484], [-11.813, 8.509, 23.467], [-10.741, 5.641, 22.344], [-14.895, 8.491, 22.342], [-13.811, 5.646, 23.46], [-19.212, 8.511, 22.492], [-17.095, 5.533, 22.392], [-22.351, 8.516, 23.453], [-20.381, 5.666, 23.461], [-8.531, 4.889, 25.092], [-6.907, 7.749, 26.016], [-11.8, 4.969, 26.016], [-10.109, 7.741, 26.018], [-15.464, 4.875, 26.02], [-13.766, 7.816, 26.017], [-18.665, 4.901, 26.015], [-17.043, 7.744, 25.088], [-22.325, 4.971, 26.016], [-20.348, 7.836, 26.017], [-8.469, 8.726, 28.77], [-6.758, 5.87, 28.77], [-11.891, 8.726, 28.77], [-10.18, 5.87, 28.77], [-15.313, 8.726, 28.77], [-13.602, 5.87, 28.77], [-18.735, 8.726, 28.77], [-17.024, 5.87, 28.77], [-22.157, 8.726, 28.77], [-20.446, 5.87, 28.77], [-8.469, 4.917, 31.528], [-6.758, 7.774, 31.528], [-11.891, 4.917, 31.528], [-10.18, 7.774, 31.528], [-15.313, 4.917, 31.528], [-13.602, 7.774, 31.528], [-18.735, 4.917, 31.528], [-17.024, 7.774, 31.528], [-22.157, 4.917, 31.528], [-20.446, 7.774, 31.528]]}, "run_times": ["search of a film's placings with PET-MAD (160 atoms): 137 s on 16 vCPUs (AMD EPYC).", "r²SCAN+rVV10 relaxation of a slab, 5 runs (40 to 160 atoms): 43 to 707 s each on 16 vCPUs (AMD EPYC, Intel Xeon).", "r²SCAN+rVV10 levels of a slab (160 atoms): 160 s on 16 vCPUs (AMD EPYC)."]}